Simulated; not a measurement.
{"formula": "Na3Mn3FeS8", "space_group": "R-3m", "property": "magnetic ground state among collinear orders", "method": {"name": "r²SCAN", "program": "dft", "known_error": "On metals of V to Ni other than oxides and halides in our tests, it told rightly whether a magnet has a net moment or is an antiferromagnet in 82 of 96, made strong magnets' net moments 14% too large on average, and gave moments to 13 of 22 that have no magnetic order. Its competing phases and elements may have used any of our builds. Put on one zero, their energies agreed within 0.13 meV per atom in nine of ten, but about one magnetic run in fifty ended in another state."}, "notes": ["The moments are spins alone, and a site's is that within a sphere whose radius is about 0.4 of its atom's shortest bond.", "A label such as S1 counts that element's sites, in the structure's order.", "The polarisation is averaged over about 0.1 eV.", "Moments that are too large can reverse the polarisation's sign, as they do in iron.", "In our tests r²SCAN made most magnetic metals' net moments too large, a few by over half. A weak moment can be several times too large, and even a large one may not be real.", "Without a U, r²SCAN can turn an insulating sulfide or selenide with moments into a metal, as r²SCAN did GaV₄S₈ in our tests, though most such metals had no gap in HSE06 either."], "caution": "Some of these results are doubtful; see the notes after them.", "structure": {"cell": {"a": 7.067, "c": 19.814}, "sites": [["Na", "9d", 0.5, 0, 0.5], ["Mn", "9e", 0.5, 0, 0], ["Fe", "3a", 0, 0, 0], ["S", "6c", 0, 0, 0.2633], ["S", "18h", 0.1701, 0.8299, 0.0654]], "relaxed_in": "r²SCAN", "starting_structure": "a calculated one from the Alexandria database"}, "values": {"magnetic_order": "ferrimagnetic", "kind_of_order_is_decided_in_this_method": true, "net_moment_μB_per_formula_unit": 6.15, "magnetisation_T": 0.25, "site_moments_μB": {"Mn": 3.52, "Fe": -3.72, "S1": -0.04, "S2": -0.17}, "spin_polarisation_at_fermi_level_percent": 67, "list_of_orders": [{"order": "the ground state's order (spins opposed in none of the Mn–Mn pairs at 3.53 Å, all of the Fe–Mn pairs at 3.53 Å and none of the Mn–Mn pairs at 6.91 Å)", "energy_meV_per_magnetic_atom": -78}, {"order": "spins opposed in none of the Mn–Mn pairs at 3.53 Å, all of the Fe–Mn pairs at 3.53 Å and all of the Mn–Mn pairs at 6.91 Å", "energy_meV_per_magnetic_atom": -74}, {"order": "spins opposed in 2/3 of the Mn–Mn pairs at 3.53 Å, 2/3 of the Fe–Mn pairs at 3.53 Å and 2/3 of the Mn–Mn pairs at 6.91 Å", "energy_meV_per_magnetic_atom": -44}, {"order": "parallel spins", "energy_meV_per_magnetic_atom": 0}]}, "ground_state": {"method": "r²SCAN", "program": "dft", "energy_above_hull_meV_per_atom": 57}, "notes_on_the_results": {"notes": ["By their coarse meshes of k-points, the list's energies can be several meV off.", "Spins are opposed in all of the Fe–Mn pairs at 3.53 Å and in none of the Mn–Mn pairs at 3.53 Å.", "This is the lowest state found from 22 collinear starts. The list's distances and energies, per Mn or Fe atom, are from rougher runs with fewer k-points, on one structure close to the final one. With the two compared states relaxed and with the full k-points, this state lies 34 meV per Mn or Fe atom below the state whose large Mn spins are parallel. The list leaves out further states, from −17.6 up.", "It isn't a half-metal: the minority spin has a gap of 0.88 eV, but the Fermi level lies 0.09 eV below it."]}}